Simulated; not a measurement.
{"material": "amorphous Si₀.₈Nd₀.₂O₁.₉ on 4H-SiC", "family": "amorphous insulators on GaN and silicon carbide", "design": {"channel": "4H-SiC", "host": "Si", "guest": "Nd", "share": 0.2, "nitrogen": 0}, "what": "one periodic stack of amorphous Si₀.₈Nd₀.₂O₁.₉ and 4H-SiC(0001), with two interfaces", "formula": "Nd8C120H24O88Si152", "method": "Quenched from the melt with the learned potential PET-MAD, and partly relaxed in r²SCAN (our DFT code) with the channel's inner planes held. The barriers use this stack's line-up, HSE06 edges for the channel, and dielectric-dependent PBE0 edges for the vibrating glass. The channel is two mirrored halves, whose backs are capped with hydrogen and face each other across a gap.", "check_against_measurements": {"summary": "Barriers for holes were compared with 18 photoemission values from three groups, mostly of simple oxides on GaN. A change of insulator within one group's values was 0.63 eV off, against 1.03 eV for predicting no change, but among the metal oxides alone it was hardly better than predicting no change. Barriers for electrons failed the same check (1.6 eV off, no better than no change), and oxynitrides, the interface's own dipole and the other properties are unchecked.", "properties": {"barrier for holes": {"bar": "missed, with an error in a change of 0.63 eV, where 0.5 was allowed and predicting no change gives 1.03", "least_change_taken_as_resolved": "0.65 eV"}}, "failed": {"barrier for electrons": "an error in a change of 1.63 eV, against a bar of 0.50 and 1.60 for predicting no change"}}, "known_limit": "Against 12 measured cases on GaN and SiC, ten of this method's conduction edges were within about 0.8 eV, as often high as low. MgO's was about 3 eV too low, and that of an oxide of Al and Ti 1.5 eV too high. So a change in the barrier for electrons between insulators was no better than predicting none. Where our DFT code holds a lanthanide's 4f shell in the core, it uses pslibrary's PAW files with an added f projector. That projector was set by agreement with VASP, so a repeat in VASP isn't wholly independent.", "caveats": ["The learned potential treated Nd as La. DFT has Nd with its 4f shell in the core, so the edges leave out any 4f levels.", "By our own rule, a cell is partly crystallised if its cations' strongest Bragg peak is over half a perfect crystal's. Glassy ones have 0.15 to 0.4 of it, and some lie between.", "The hybrid's gaps of these glasses can miss those of real films by about 2 eV either way. Silica's is 9.9 eV against a measured 8.9 (Afanas'ev and Stesmans, 2000), and MgO's barriers on GaN are 2.3 eV for holes and 0.1 for electrons, against a measured 1.2 and 2.8 (Supardan and colleagues, 2019)."], "against_photoemission": "This very pair wasn't compared. In the check's SiO₂ on 4H-SiC, the insulator's conduction edge over the channel's valence edge is 0.13 eV above one group's measured value, and the barrier for holes is 0.88 eV above one group's measured value. This design may miss by another amount.", "quench_ps": 13.8, "partly_crystallised": false, "strongest_bragg_peak_of_the_cations": 0.199, "barriers_ev": {"electrons": 2.164, "holes": 2.641}, "r2scan_gap_at_one_k_point_ev": 2.742, "largest_force_left_ev_angstrom": 0.07, "structure_from_learned_potential": {"lattice_angstrom": [[9.228, 5.328, 0.0], [-9.228, 5.328, 0.0], [0.0, 0.0, 48.741]], "sites_fractional": [["Si", 0.0013, 0.5039, 0.5612], ["Si", 0.1676, 0.8344, 0.56], ["Si", 0.0003, 0.0067, 0.5634], ["Si", 0.1656, 0.3337, 0.5616], ["Si", 0.3287, 0.667, 0.5611], ["Si", 0.3328, 0.1646, 0.5647], ["Si", 0.4998, 0.5055, 0.5625], ["Si", 0.6651, 0.8364, 0.5596], ["Si", 0.503, 0.0012, 0.5615], ["Si", 0.6683, 0.3335, 0.5648], ["Si", 0.8264, 0.6671, 0.5639], ["Si", 0.8363, 0.1703, 0.5613], ["C", 0.1651, 0.6678, 0.5472], ["C", 0.3362, 0.0019, 0.5494], ["C", 0.1685, 0.1676, 0.5497], ["C", 0.332, 0.5009, 0.5497], ["C", 0.4967, 0.8334, 0.5484], ["C", 0.5007, 0.335, 0.5517], ["C", 0.6658, 0.6691, 0.5487], ["C", 0.8345, 0.003, 0.5486], ["C", 0.668, 0.1689, 0.5499], ["C", 0.8314, 0.5019, 0.5507], ["C", 0.9971, 0.8355, 0.5514], ["C", 0.0004, 0.3366, 0.5486], ["Si", 0.1664, 0.6666, 0.5096], ["Si", 0.3342, 0.0007, 0.5106], ["Si", 0.1672, 0.1666, 0.5109], ["Si", 0.333, 0.4998, 0.5106], ["Si", 0.4989, 0.8333, 0.51], ["Si", 0.5001, 0.3334, 0.5117], ["Si", 0.6668, 0.6667, 0.5103], ["Si", 0.8342, 0.0008, 0.5102], ["Si", 0.6669, 0.1674, 0.5107], ["Si", 0.8324, 0.5002, 0.5112], ["Si", 0.9987, 0.8336, 0.5112], ["Si", 0.0, 0.3339, 0.5102], ["C", 0.1667, 0.5, 0.4978], ["C", 0.3333, 0.8333, 0.4978], ["C", 0.1667, 1.0, 0.4978], ["C", 0.3333, 0.3333, 0.4978], ["C", 0.5, 0.6667, 0.4978], ["C", 0.5, 0.1667, 0.4978], ["C", 0.6667, 0.5, 0.4978], ["C", 0.8333, 0.8333, 0.4978], ["C", 0.6667, 1.0, 0.4978], ["C", 0.8333, 0.3333, 0.4978], ["C", 0.0, 0.6667, 0.4978], ["C", 0.0, 0.1667, 0.4978], ["Si", 0.1667, 0.5, 0.4589], ["Si", 0.3333, 0.8333, 0.4589], ["Si", 0.1667, 1.0, 0.4589], ["Si", 0.3333, 0.3333, 0.4589], ["Si", 0.5, 0.6667, 0.4589], ["Si", 0.5, 0.1667, 0.4589], ["Si", 0.6667, 0.5, 0.4589], ["Si", 0.8333, 0.8333, 0.4589], ["Si", 0.6667, 1.0, 0.4589], ["Si", 0.8333, 0.3333, 0.4589], ["Si", 0.0, 0.6667, 0.4589], ["Si", 0.0, 0.1667, 0.4589], ["C", 0.1667, 0.6667, 0.446], ["C", 0.3333, 0.0, 0.446], ["C", 0.1667, 0.1667, 0.446], ["C", 0.3333, 0.5, 0.446], ["C", 0.5, 0.8333, 0.446], ["C", 0.5, 0.3333, 0.446], ["C", 0.6667, 0.6667, 0.446], ["C", 0.8333, 0.0, 0.446], ["C", 0.6667, 0.1667, 0.446], ["C", 0.8333, 0.5, 0.446], ["C", 0.0, 0.8333, 0.446], ["C", 0.0, 0.3333, 0.446], ["Si", 0.1667, 0.6667, 0.4073], ["Si", 0.3333, 0.0, 0.4073], ["Si", 0.1667, 0.1667, 0.4073], ["Si", 0.3333, 0.5, 0.4073], ["Si", 0.5, 0.8333, 0.4073], ["Si", 0.5, 0.3333, 0.4073], ["Si", 0.6667, 0.6667, 0.4073], ["Si", 0.8333, 0.0, 0.4073], ["Si", 0.6667, 0.1667, 0.4073], ["Si", 0.8333, 0.5, 0.4073], ["Si", 0.0, 0.8333, 0.4073], ["Si", 0.0, 0.3333, 0.4073], ["C", 1.0, 0.5, 0.3945], ["C", 0.1667, 0.8333, 0.3945], ["C", 0.0, 0.0, 0.3945], ["C", 0.1667, 0.3333, 0.3945], ["C", 0.3333, 0.6667, 0.3945], ["C", 0.3333, 0.1667, 0.3945], ["C", 0.5, 0.5, 0.3945], ["C", 0.6667, 0.8333, 0.3945], ["C", 0.5, 1.0, 0.3945], ["C", 0.6667, 0.3333, 0.3945], ["C", 0.8333, 0.6667, 0.3945], ["C", 0.8333, 0.1667, 0.3945], ["Si", 1.0, 0.5, 0.3556], ["Si", 0.1667, 0.8333, 0.3556], ["Si", 0.0, 0.0, 0.3556], ["Si", 0.1667, 0.3333, 0.3556], ["Si", 0.3333, 0.6667, 0.3556], ["Si", 0.3333, 0.1667, 0.3556], ["Si", 0.5, 0.5, 0.3556], ["Si", 0.6667, 0.8333, 0.3556], ["Si", 0.5, 1.0, 0.3556], ["Si", 0.6667, 0.3333, 0.3556], ["Si", 0.8333, 0.6667, 0.3556], ["Si", 0.8333, 0.1667, 0.3556], ["C", 0.1667, 0.6667, 0.3427], ["C", 0.3333, 0.0, 0.3427], ["C", 0.1667, 0.1667, 0.3427], ["C", 0.3333, 0.5, 0.3427], ["C", 0.5, 0.8333, 0.3427], ["C", 0.5, 0.3333, 0.3427], ["C", 0.6667, 0.6667, 0.3427], ["C", 0.8333, 0.0, 0.3427], ["C", 0.6667, 0.1667, 0.3427], ["C", 0.8333, 0.5, 0.3427], ["C", 0.0, 0.8333, 0.3427], ["C", 0.0, 0.3333, 0.3427], ["H", 0.1667, 0.6667, 0.3207], ["H", 0.3333, 0.0, 0.3207], ["H", 0.1667, 0.1667, 0.3207], ["H", 0.3333, 0.5, 0.3207], ["H", 0.5, 0.8333, 0.3207], ["H", 0.5, 0.3333, 0.3207], ["H", 0.6667, 0.6667, 0.3207], ["H", 0.8333, 0.0, 0.3207], ["H", 0.6667, 0.1667, 0.3207], ["H", 0.8333, 0.5, 0.3207], ["H", 0.0, 0.8333, 0.3207], ["H", 0.0, 0.3333, 0.3207], ["Si", 0.0036, 0.5041, 0.0005], ["Si", 0.1678, 0.8391, 1.0], ["Si", 1.0, 0.0019, 0.9982], ["Si", 0.1657, 0.3372, 0.0007], ["Si", 0.334, 0.6686, 0.0017], ["Si", 0.3366, 0.174, 0.9997], ["Si", 0.5005, 0.4989, 0.9992], ["Si", 0.6668, 0.8351, 0.9974], ["Si", 0.5039, 0.0053, 0.0002], ["Si", 0.67, 0.3347, 0.0024], ["Si", 0.8349, 0.669, 0.9998], ["Si", 0.8354, 0.1677, 0.0017], ["C", 0.1679, 0.6713, 0.0135], ["C", 0.3365, 0.0055, 0.0121], ["C", 0.167, 0.1697, 0.0121], ["C", 0.3351, 0.5009, 0.0133], ["C", 0.5019, 0.8364, 0.0119], ["C", 0.5033, 0.3365, 0.0135], ["C", 0.6661, 0.6684, 0.0114], ["C", 0.8324, 0.9989, 0.0122], ["C", 0.6688, 0.1676, 0.0147], ["C", 0.8367, 0.5034, 0.0129], ["C", 0.0, 0.8359, 0.0127], ["C", 0.0003, 0.3358, 0.0136], ["Si", 0.1666, 0.6676, 0.0519], ["Si", 0.3339, 0.0011, 0.0514], ["Si", 0.1665, 0.167, 0.0512], ["Si", 0.3338, 0.4997, 0.0518], ["Si", 0.5009, 0.8342, 0.0513], ["Si", 0.5002, 0.3338, 0.0519], ["Si", 0.6664, 0.6673, 0.051], ["Si", 0.8328, 0.999, 0.0512], ["Si", 0.6667, 0.1664, 0.0525], ["Si", 0.8344, 0.5009, 0.0518], ["Si", 0.9998, 0.8339, 0.0513], ["Si", 0.0, 0.3337, 0.0521], ["C", 0.1667, 0.5, 0.0645], ["C", 0.3333, 0.8333, 0.0645], ["C", 0.1667, 1.0, 0.0645], ["C", 0.3333, 0.3333, 0.0645], ["C", 0.5, 0.6667, 0.0645], ["C", 0.5, 0.1667, 0.0645], ["C", 0.6667, 0.5, 0.0645], ["C", 0.8333, 0.8333, 0.0645], ["C", 0.6667, 1.0, 0.0645], ["C", 0.8333, 0.3333, 0.0645], ["C", 0.0, 0.6667, 0.0645], ["C", 0.0, 0.1667, 0.0645], ["Si", 0.1667, 0.5, 0.1033], ["Si", 0.3333, 0.8333, 0.1033], ["Si", 0.1667, 1.0, 0.1033], ["Si", 0.3333, 0.3333, 0.1033], ["Si", 0.5, 0.6667, 0.1033], ["Si", 0.5, 0.1667, 0.1033], ["Si", 0.6667, 0.5, 0.1033], ["Si", 0.8333, 0.8333, 0.1033], ["Si", 0.6667, 1.0, 0.1033], ["Si", 0.8333, 0.3333, 0.1033], ["Si", 0.0, 0.6667, 0.1033], ["Si", 0.0, 0.1667, 0.1033], ["C", 0.1667, 0.6667, 0.1163], ["C", 0.3333, 0.0, 0.1163], ["C", 0.1667, 0.1667, 0.1163], ["C", 0.3333, 0.5, 0.1163], ["C", 0.5, 0.8333, 0.1163], ["C", 0.5, 0.3333, 0.1163], ["C", 0.6667, 0.6667, 0.1163], ["C", 0.8333, 0.0, 0.1163], ["C", 0.6667, 0.1667, 0.1163], ["C", 0.8333, 0.5, 0.1163], ["C", 0.0, 0.8333, 0.1163], ["C", 0.0, 0.3333, 0.1163], ["Si", 0.1667, 0.6667, 0.155], ["Si", 0.3333, 0.0, 0.155], ["Si", 0.1667, 0.1667, 0.155], ["Si", 0.3333, 0.5, 0.155], ["Si", 0.5, 0.8333, 0.155], ["Si", 0.5, 0.3333, 0.155], ["Si", 0.6667, 0.6667, 0.155], ["Si", 0.8333, 0.0, 0.155], ["Si", 0.6667, 0.1667, 0.155], ["Si", 0.8333, 0.5, 0.155], ["Si", 0.0, 0.8333, 0.155], ["Si", 0.0, 0.3333, 0.155], ["C", 1.0, 0.5, 0.1678], ["C", 0.1667, 0.8333, 0.1678], ["C", 0.0, 0.0, 0.1678], ["C", 0.1667, 0.3333, 0.1678], ["C", 0.3333, 0.6667, 0.1678], ["C", 0.3333, 0.1667, 0.1678], ["C", 0.5, 0.5, 0.1678], ["C", 0.6667, 0.8333, 0.1678], ["C", 0.5, 1.0, 0.1678], ["C", 0.6667, 0.3333, 0.1678], ["C", 0.8333, 0.6667, 0.1678], ["C", 0.8333, 0.1667, 0.1678], ["Si", 1.0, 0.5, 0.2066], ["Si", 0.1667, 0.8333, 0.2066], ["Si", 0.0, 0.0, 0.2066], ["Si", 0.1667, 0.3333, 0.2066], ["Si", 0.3333, 0.6667, 0.2066], ["Si", 0.3333, 0.1667, 0.2066], ["Si", 0.5, 0.5, 0.2066], ["Si", 0.6667, 0.8333, 0.2066], ["Si", 0.5, 1.0, 0.2066], ["Si", 0.6667, 0.3333, 0.2066], ["Si", 0.8333, 0.6667, 0.2066], ["Si", 0.8333, 0.1667, 0.2066], ["C", 0.1667, 0.6667, 0.2196], ["C", 0.3333, 0.0, 0.2196], ["C", 0.1667, 0.1667, 0.2196], ["C", 0.3333, 0.5, 0.2196], ["C", 0.5, 0.8333, 0.2196], ["C", 0.5, 0.3333, 0.2196], ["C", 0.6667, 0.6667, 0.2196], ["C", 0.8333, 0.0, 0.2196], ["C", 0.6667, 0.1667, 0.2196], ["C", 0.8333, 0.5, 0.2196], ["C", 0.0, 0.8333, 0.2196], ["C", 0.0, 0.3333, 0.2196], ["H", 0.1667, 0.6667, 0.2415], ["H", 0.3333, 0.0, 0.2415], ["H", 0.1667, 0.1667, 0.2415], ["H", 0.3333, 0.5, 0.2415], ["H", 0.5, 0.8333, 0.2415], ["H", 0.5, 0.3333, 0.2415], ["H", 0.6667, 0.6667, 0.2415], ["H", 0.8333, 0.0, 0.2415], ["H", 0.6667, 0.1667, 0.2415], ["H", 0.8333, 0.5, 0.2415], ["H", 0.0, 0.8333, 0.2415], ["H", 0.0, 0.3333, 0.2415], ["Si", 0.6457, 0.5962, 0.6167], ["O", 0.4878, 0.8264, 0.6375], ["Si", 0.1726, 0.8769, 0.9341], ["O", 0.5408, 0.6496, 0.7269], ["O", 0.5821, 0.2061, 0.6482], ["O", 0.6488, 0.7821, 0.8213], ["O", 0.9636, 0.1306, 0.741], ["O", 0.2132, 0.0304, 0.9222], ["O", 0.731, 0.7207, 0.9224], ["O", 0.3181, 0.0636, 0.8108], ["O", 0.7041, 0.2178, 0.9244], ["O", 0.9978, 0.0345, 0.597], ["Nd", 0.8783, 0.7716, 0.8359], ["O", 0.2926, 0.337, 0.9255], ["O", 0.0779, 0.3818, 0.6861], ["Si", 0.1749, 0.514, 0.9547], ["Si", 0.9664, 0.0278, 0.7176], ["Nd", 0.7768, 0.1224, 0.8776], ["O", 0.58, 0.0551, 0.6932], ["Si", 0.4108, 0.3374, 0.9449], ["O", 0.3069, 0.6677, 0.5945], ["O", 0.2375, 0.5358, 0.7278], ["O", 0.5236, 0.3246, 0.9244], ["O", 0.1478, 0.6639, 0.6924], ["O", 0.7333, 0.2342, 0.7412], ["Nd", 0.0777, 0.1327, 0.9247], ["O", 0.8535, 0.1721, 0.5951], ["Si", 0.2112, 0.0807, 0.6844], ["O", 0.7108, 0.4679, 0.7434], ["O", 0.6777, 0.3182, 0.969], ["O", 0.6887, 0.0346, 0.8376], ["O", 0.652, 0.548, 0.792], ["Si", 0.3592, 0.1036, 0.8426], ["Si", 0.0564, 0.2345, 0.6728], ["O", 0.534, 0.0316, 0.9665], ["O", 0.2041, 0.2253, 0.6759], ["Si", 0.6532, 0.9317, 0.8106], ["O", 0.1415, 0.9526, 0.6618], ["O", 0.0282, 0.5098, 0.9667], ["O", 0.3815, 0.0078, 0.7636], ["Si", 0.6871, 0.7289, 0.7071], ["O", 0.6553, 0.8459, 0.5927], ["O", 0.3626, 0.9653, 0.8561], ["O", 0.3283, 0.139, 0.5973], ["Si", 0.6761, 0.3519, 0.9148], ["O", 0.6816, 0.5384, 0.8505], ["O", 0.0139, 0.2171, 0.6408], ["Si", 0.3258, 0.7142, 0.9116], ["O", 0.2436, 0.1338, 0.8586], ["O", 0.3461, 0.1993, 0.9666], ["O", 0.735, 0.9891, 0.6376], ["Si", 0.6077, 0.9325, 0.6136], ["O", 0.1571, 0.3605, 0.9669], ["Nd", 0.6787, 0.0166, 0.7323], ["O", 0.6583, 0.8333, 0.9637], ["O", 0.9965, 0.0071, 0.9656], ["Si", 0.1248, 0.6382, 0.8042], ["O", 0.9636, 0.63, 0.8082], ["Si", 0.6817, 0.1768, 0.9568], ["Si", 0.3947, 0.6272, 0.7431], ["Si", 0.8773, 0.4468, 0.8089], ["O", 0.2899, 0.8313, 0.9244], ["O", 0.815, 0.3865, 0.8391], ["O", 0.3181, 0.6504, 0.9684], ["O", 0.832, 0.6594, 0.9667], ["Si", 0.6431, 0.4189, 0.7738], ["O", 0.1435, 0.3185, 0.5949], ["Si", 0.1066, 0.5154, 0.7068], ["O", 0.1939, 0.1199, 0.7708], ["O", 0.0223, 0.5257, 0.5946], ["O", 0.6802, 0.3237, 0.5981], ["O", 0.4918, 0.7524, 0.9177], ["Si", 0.6954, 0.3605, 0.6315], ["O", 0.9989, 0.0274, 0.8287], ["Si", 0.8421, 0.6693, 0.9338], ["O", 0.8157, 0.8725, 0.7242], ["Si", 0.6294, 0.832, 0.6536], ["O", 0.0775, 0.7807, 0.8587], ["O", 0.6202, 0.4602, 0.6348], ["O", 0.5161, 0.2541, 0.8414], ["O", 0.5231, 0.9999, 0.5962], ["O", 0.2942, 0.7169, 0.8791], ["O", 0.3843, 0.1339, 0.6853], ["Nd", 0.9652, 0.6613, 0.6692], ["O", 0.5092, 0.5349, 0.5956], ["Nd", 0.0287, 0.179, 0.7864], ["O", 0.7658, 0.0132, 0.7857], ["O", 0.9424, 0.4692, 0.7192], ["Nd", 0.3233, 0.9877, 0.6316], ["O", 0.4321, 0.8013, 0.7469], ["O", 0.4774, 0.2838, 0.7753], ["O", 0.4876, 0.885, 0.7983], ["Si", 0.3791, 0.8611, 0.7732], ["O", 0.1735, 0.8179, 0.5934], ["O", 0.0059, 0.7696, 0.9237], ["Si", 0.1635, 0.6673, 0.6074], ["O", 0.0338, 0.4563, 0.801], ["O", 0.8519, 0.4455, 0.6445], ["Nd", 0.4621, 0.5375, 0.8142], ["Si", 0.5588, 0.183, 0.6824], ["O", 0.4933, 0.4804, 0.9655], ["O", 0.7951, 0.6592, 0.5976], ["Si", 0.0004, 0.1816, 0.6089], ["Si", 0.3379, 0.1204, 0.779], ["O", 0.7616, 0.6521, 0.6927], ["O", 0.9321, 0.0904, 0.6891], ["O", 0.1955, 0.3067, 0.8271], ["O", 0.7586, 0.9755, 0.9142], ["O", 0.1115, 0.0165, 0.7123], ["Si", 0.6587, 0.8221, 0.9299], ["O", 0.8008, 0.5124, 0.9211], ["O", 0.0215, 0.1737, 0.8737], ["O", 0.6589, 0.712, 0.6395], ["O", 0.6322, 0.8169, 0.6861], ["O", 0.3812, 0.5621, 0.7734], ["Si", 0.2338, 0.7927, 0.8577], ["Si", 0.6695, 0.3837, 0.8528], ["O", 0.6721, 0.3373, 0.6965], ["O", 0.823, 0.1717, 0.9678], ["O", 0.1677, 0.7126, 0.6381], ["O", 0.2035, 0.5502, 0.9226], ["O", 0.211, 0.7336, 0.7783], ["Si", 0.7676, 0.3771, 0.7249], ["Si", 0.1167, 0.1673, 0.8475], ["O", 0.7484, 0.3649, 0.7882], ["O", 0.2294, 0.6962, 0.8302], ["O", 0.6831, 0.3207, 0.8824], ["O", 0.1709, 0.8529, 0.9672]]}, "structure_after_r2scan": {"lattice_angstrom": [[9.228, 5.328, 0.0], [-9.228, 5.328, 0.0], [0.0, 0.0, 48.741]], "sites_fractional": [["Si", 0.0017, 0.5022, 0.5612], ["Si", 0.1683, 0.8325, 0.5603], ["Si", 0.0002, 0.0032, 0.5629], ["Si", 0.1652, 0.331, 0.5618], ["Si", 0.3297, 0.6649, 0.5608], ["Si", 0.3327, 0.1622, 0.5648], ["Si", 0.4998, 0.5026, 0.5625], ["Si", 0.6653, 0.834, 0.5596], ["Si", 0.5031, 0.9981, 0.5618], ["Si", 0.6684, 0.3303, 0.5645], ["Si", 0.8261, 0.6634, 0.5638], ["Si", 0.8367, 0.1676, 0.5616], ["C", 0.1657, 0.6664, 0.5473], ["C", 0.3366, 0.9998, 0.5496], ["C", 0.1687, 0.1656, 0.5496], ["C", 0.332, 0.4983, 0.5498], ["C", 0.4973, 0.8314, 0.5484], ["C", 0.5009, 0.3328, 0.5517], ["C", 0.6659, 0.667, 0.5487], ["C", 0.8342, 0.0004, 0.5485], ["C", 0.668, 0.1659, 0.5501], ["C", 0.8317, 0.4993, 0.5506], ["C", 0.9974, 0.8325, 0.5515], ["C", 0.0004, 0.3349, 0.5488], ["Si", 0.1665, 0.6664, 0.5097], ["Si", 0.3344, 0.0003, 0.5107], ["Si", 0.1674, 0.1664, 0.511], ["Si", 0.3329, 0.4992, 0.5107], ["Si", 0.4988, 0.833, 0.51], ["Si", 0.5, 0.3329, 0.5117], ["Si", 0.6668, 0.6664, 0.5104], ["Si", 0.834, 0.0004, 0.5103], ["Si", 0.6669, 0.1667, 0.5109], ["Si", 0.8325, 0.4997, 0.5112], ["Si", 0.9988, 0.833, 0.5112], ["Si", 0.9999, 0.3336, 0.5104], ["C", 0.1667, 0.5, 0.4978], ["C", 0.3333, 0.8333, 0.4978], ["C", 0.1667, 1.0, 0.4978], ["C", 0.3333, 0.3333, 0.4978], ["C", 0.5, 0.6667, 0.4978], ["C", 0.5, 0.1667, 0.4978], ["C", 0.6667, 0.5, 0.4978], ["C", 0.8333, 0.8333, 0.4978], ["C", 0.6667, 1.0, 0.4978], ["C", 0.8333, 0.3333, 0.4978], ["C", 0.0, 0.6667, 0.4978], ["C", 0.0, 0.1667, 0.4978], ["Si", 0.1667, 0.5, 0.4589], ["Si", 0.3333, 0.8333, 0.4589], ["Si", 0.1667, 1.0, 0.4589], ["Si", 0.3333, 0.3333, 0.4589], ["Si", 0.5, 0.6667, 0.4589], ["Si", 0.5, 0.1667, 0.4589], ["Si", 0.6667, 0.5, 0.4589], ["Si", 0.8333, 0.8333, 0.4589], ["Si", 0.6667, 1.0, 0.4589], ["Si", 0.8333, 0.3333, 0.4589], ["Si", 0.0, 0.6667, 0.4589], ["Si", 0.0, 0.1667, 0.4589], ["C", 0.1667, 0.6667, 0.446], ["C", 0.3333, 0.0, 0.446], ["C", 0.1667, 0.1667, 0.446], ["C", 0.3333, 0.5, 0.446], ["C", 0.5, 0.8333, 0.446], ["C", 0.5, 0.3333, 0.446], ["C", 0.6667, 0.6667, 0.446], ["C", 0.8333, 0.0, 0.446], ["C", 0.6667, 0.1667, 0.446], ["C", 0.8333, 0.5, 0.446], ["C", 0.0, 0.8333, 0.446], ["C", 0.0, 0.3333, 0.446], ["Si", 0.1667, 0.6667, 0.4073], ["Si", 0.3333, 0.0, 0.4073], ["Si", 0.1667, 0.1667, 0.4073], ["Si", 0.3333, 0.5, 0.4073], ["Si", 0.5, 0.8333, 0.4073], ["Si", 0.5, 0.3333, 0.4073], ["Si", 0.6667, 0.6667, 0.4073], ["Si", 0.8333, 0.0, 0.4073], ["Si", 0.6667, 0.1667, 0.4073], ["Si", 0.8333, 0.5, 0.4073], ["Si", 0.0, 0.8333, 0.4073], ["Si", 0.0, 0.3333, 0.4073], ["C", 1.0, 0.5, 0.3945], ["C", 0.1667, 0.8333, 0.3945], ["C", 0.0, 0.0, 0.3945], ["C", 0.1667, 0.3333, 0.3945], ["C", 0.3333, 0.6667, 0.3945], ["C", 0.3333, 0.1667, 0.3945], ["C", 0.5, 0.5, 0.3945], ["C", 0.6667, 0.8333, 0.3945], ["C", 0.5, 1.0, 0.3945], ["C", 0.6667, 0.3333, 0.3945], ["C", 0.8333, 0.6667, 0.3945], ["C", 0.8333, 0.1667, 0.3945], ["Si", 1.0, 0.5, 0.3556], ["Si", 0.1667, 0.8333, 0.3556], ["Si", 0.0, 0.0, 0.3556], ["Si", 0.1667, 0.3333, 0.3556], ["Si", 0.3333, 0.6667, 0.3556], ["Si", 0.3333, 0.1667, 0.3556], ["Si", 0.5, 0.5, 0.3556], ["Si", 0.6667, 0.8333, 0.3556], ["Si", 0.5, 1.0, 0.3556], ["Si", 0.6667, 0.3333, 0.3556], ["Si", 0.8333, 0.6667, 0.3556], ["Si", 0.8333, 0.1667, 0.3556], ["C", 0.1667, 0.6667, 0.3427], ["C", 0.3333, 0.0, 0.3427], ["C", 0.1667, 0.1667, 0.3427], ["C", 0.3333, 0.5, 0.3427], ["C", 0.5, 0.8333, 0.3427], ["C", 0.5, 0.3333, 0.3427], ["C", 0.6667, 0.6667, 0.3427], ["C", 0.8333, 0.0, 0.3427], ["C", 0.6667, 0.1667, 0.3427], ["C", 0.8333, 0.5, 0.3427], ["C", 0.0, 0.8333, 0.3427], ["C", 0.0, 0.3333, 0.3427], ["H", 0.1667, 0.6667, 0.3207], ["H", 0.3333, 0.0, 0.3207], ["H", 0.1667, 0.1667, 0.3207], ["H", 0.3333, 0.5, 0.3207], ["H", 0.5, 0.8333, 0.3207], ["H", 0.5, 0.3333, 0.3207], ["H", 0.6667, 0.6667, 0.3207], ["H", 0.8333, 0.0, 0.3207], ["H", 0.6667, 0.1667, 0.3207], ["H", 0.8333, 0.5, 0.3207], ["H", 0.0, 0.8333, 0.3207], ["H", 0.0, 0.3333, 0.3207], ["Si", 0.0019, 0.5014, 0.0007], ["Si", 0.1662, 0.8357, 0.9998], ["Si", 0.999, 0.0005, 0.9979], ["Si", 0.1643, 0.3344, 0.0011], ["Si", 0.3323, 0.6659, 0.0015], ["Si", 0.3347, 0.1707, 0.9999], ["Si", 0.498, 0.4955, 0.9989], ["Si", 0.665, 0.8322, 0.9973], ["Si", 0.5018, 0.0024, 0.0004], ["Si", 0.6683, 0.3326, 0.0022], ["Si", 0.8332, 0.6658, 0.9996], ["Si", 0.834, 0.1658, 0.0018], ["C", 0.1667, 0.6693, 0.0135], ["C", 0.3343, 0.0024, 0.0121], ["C", 0.1659, 0.1674, 0.0122], ["C", 0.3343, 0.4992, 0.0133], ["C", 0.5004, 0.8339, 0.0118], ["C", 0.5018, 0.334, 0.0134], ["C", 0.6648, 0.6658, 0.0111], ["C", 0.8312, 0.997, 0.012], ["C", 0.6672, 0.1657, 0.0146], ["C", 0.8351, 0.501, 0.0129], ["C", 0.9988, 0.8337, 0.0122], ["C", 0.9987, 0.3334, 0.0138], ["Si", 0.1663, 0.6673, 0.0518], ["Si", 0.3336, 0.0006, 0.0513], ["Si", 0.1662, 0.1666, 0.0512], ["Si", 0.3338, 0.4994, 0.0517], ["Si", 0.5005, 0.8336, 0.0512], ["Si", 0.5001, 0.3336, 0.0518], ["Si", 0.666, 0.6667, 0.0508], ["Si", 0.8326, 0.9986, 0.0511], ["Si", 0.6665, 0.1661, 0.0524], ["Si", 0.8341, 0.5005, 0.0517], ["Si", 0.9995, 0.8335, 0.0511], ["Si", 0.9996, 0.3332, 0.0521], ["C", 0.1667, 0.5, 0.0645], ["C", 0.3333, 0.8333, 0.0645], ["C", 0.1667, 1.0, 0.0645], ["C", 0.3333, 0.3333, 0.0645], ["C", 0.5, 0.6667, 0.0645], ["C", 0.5, 0.1667, 0.0645], ["C", 0.6667, 0.5, 0.0645], ["C", 0.8333, 0.8333, 0.0645], ["C", 0.6667, 1.0, 0.0645], ["C", 0.8333, 0.3333, 0.0645], ["C", 0.0, 0.6667, 0.0645], ["C", 0.0, 0.1667, 0.0645], ["Si", 0.1667, 0.5, 0.1033], ["Si", 0.3333, 0.8333, 0.1033], ["Si", 0.1667, 1.0, 0.1033], ["Si", 0.3333, 0.3333, 0.1033], ["Si", 0.5, 0.6667, 0.1033], ["Si", 0.5, 0.1667, 0.1033], ["Si", 0.6667, 0.5, 0.1033], ["Si", 0.8333, 0.8333, 0.1033], ["Si", 0.6667, 1.0, 0.1033], ["Si", 0.8333, 0.3333, 0.1033], ["Si", 0.0, 0.6667, 0.1033], ["Si", 0.0, 0.1667, 0.1033], ["C", 0.1667, 0.6667, 0.1163], ["C", 0.3333, 0.0, 0.1163], ["C", 0.1667, 0.1667, 0.1163], ["C", 0.3333, 0.5, 0.1163], ["C", 0.5, 0.8333, 0.1163], ["C", 0.5, 0.3333, 0.1163], ["C", 0.6667, 0.6667, 0.1163], ["C", 0.8333, 0.0, 0.1163], ["C", 0.6667, 0.1667, 0.1163], ["C", 0.8333, 0.5, 0.1163], ["C", 0.0, 0.8333, 0.1163], ["C", 0.0, 0.3333, 0.1163], ["Si", 0.1667, 0.6667, 0.155], ["Si", 0.3333, 0.0, 0.155], ["Si", 0.1667, 0.1667, 0.155], ["Si", 0.3333, 0.5, 0.155], ["Si", 0.5, 0.8333, 0.155], ["Si", 0.5, 0.3333, 0.155], ["Si", 0.6667, 0.6667, 0.155], ["Si", 0.8333, 0.0, 0.155], ["Si", 0.6667, 0.1667, 0.155], ["Si", 0.8333, 0.5, 0.155], ["Si", 0.0, 0.8333, 0.155], ["Si", 0.0, 0.3333, 0.155], ["C", 1.0, 0.5, 0.1678], ["C", 0.1667, 0.8333, 0.1678], ["C", 0.0, 0.0, 0.1678], ["C", 0.1667, 0.3333, 0.1678], ["C", 0.3333, 0.6667, 0.1678], ["C", 0.3333, 0.1667, 0.1678], ["C", 0.5, 0.5, 0.1678], ["C", 0.6667, 0.8333, 0.1678], ["C", 0.5, 1.0, 0.1678], ["C", 0.6667, 0.3333, 0.1678], ["C", 0.8333, 0.6667, 0.1678], ["C", 0.8333, 0.1667, 0.1678], ["Si", 1.0, 0.5, 0.2066], ["Si", 0.1667, 0.8333, 0.2066], ["Si", 0.0, 0.0, 0.2066], ["Si", 0.1667, 0.3333, 0.2066], ["Si", 0.3333, 0.6667, 0.2066], ["Si", 0.3333, 0.1667, 0.2066], ["Si", 0.5, 0.5, 0.2066], ["Si", 0.6667, 0.8333, 0.2066], ["Si", 0.5, 1.0, 0.2066], ["Si", 0.6667, 0.3333, 0.2066], ["Si", 0.8333, 0.6667, 0.2066], ["Si", 0.8333, 0.1667, 0.2066], ["C", 0.1667, 0.6667, 0.2196], ["C", 0.3333, 0.0, 0.2196], ["C", 0.1667, 0.1667, 0.2196], ["C", 0.3333, 0.5, 0.2196], ["C", 0.5, 0.8333, 0.2196], ["C", 0.5, 0.3333, 0.2196], ["C", 0.6667, 0.6667, 0.2196], ["C", 0.8333, 0.0, 0.2196], ["C", 0.6667, 0.1667, 0.2196], ["C", 0.8333, 0.5, 0.2196], ["C", 0.0, 0.8333, 0.2196], ["C", 0.0, 0.3333, 0.2196], ["H", 0.1667, 0.6667, 0.2415], ["H", 0.3333, 0.0, 0.2415], ["H", 0.1667, 0.1667, 0.2415], ["H", 0.3333, 0.5, 0.2415], ["H", 0.5, 0.8333, 0.2415], ["H", 0.5, 0.3333, 0.2415], ["H", 0.6667, 0.6667, 0.2415], ["H", 0.8333, 0.0, 0.2415], ["H", 0.6667, 0.1667, 0.2415], ["H", 0.8333, 0.5, 0.2415], ["H", 0.0, 0.8333, 0.2415], ["H", 0.0, 0.3333, 0.2415], ["Si", 0.6453, 0.5855, 0.6166], ["O", 0.4861, 0.8112, 0.6377], ["Si", 0.1683, 0.864, 0.9338], ["O", 0.5432, 0.6192, 0.7252], ["O", 0.5819, 0.1897, 0.647], ["O", 0.6394, 0.7397, 0.8205], ["O", 0.9534, 0.0976, 0.7406], ["O", 0.2112, 0.0172, 0.9214], ["O", 0.724, 0.7083, 0.9227], ["O", 0.3051, 0.0295, 0.8108], ["O", 0.6995, 0.2076, 0.9245], ["O", 0.9979, 0.0271, 0.5965], ["Nd", 0.8687, 0.732, 0.8333], ["O", 0.2835, 0.3217, 0.9254], ["O", 0.0765, 0.3515, 0.6864], ["Si", 0.1708, 0.5062, 0.9552], ["Si", 0.9668, 0.9997, 0.7175], ["Nd", 0.7722, 0.1035, 0.8772], ["O", 0.582, 0.0225, 0.69], ["Si", 0.4047, 0.3277, 0.9449], ["O", 0.3096, 0.6655, 0.5943], ["O", 0.2425, 0.5091, 0.7267], ["O", 0.5172, 0.3141, 0.9242], ["O", 0.1156, 0.6188, 0.6952], ["O", 0.7008, 0.1774, 0.741], ["Nd", 0.0753, 0.1149, 0.9239], ["O", 0.8554, 0.167, 0.5954], ["Si", 0.2148, 0.0559, 0.6849], ["O", 0.7064, 0.4243, 0.7431], ["O", 0.675, 0.3139, 0.9688], ["O", 0.6834, 0.9933, 0.8386], ["O", 0.6452, 0.4986, 0.7918], ["Si", 0.3456, 0.0725, 0.8424], ["Si", 0.0587, 0.2069, 0.6729], ["O", 0.5308, 0.0272, 0.9666], ["O", 0.2079, 0.2002, 0.676], ["Si", 0.647, 0.8927, 0.8112], ["O", 0.1431, 0.9298, 0.6619], ["O", 0.0253, 0.5045, 0.9668], ["O", 0.3633, 0.9593, 0.7641], ["Si", 0.6896, 0.7009, 0.7056], ["O", 0.6552, 0.8416, 0.5927], ["O", 0.3474, 0.9346, 0.8562], ["O", 0.3279, 0.1357, 0.5974], ["Si", 0.6686, 0.3389, 0.9145], ["O", 0.6671, 0.5086, 0.8491], ["O", 0.0171, 0.196, 0.641], ["Si", 0.3183, 0.6972, 0.9113], ["O", 0.2309, 0.1036, 0.8585], ["O", 0.343, 0.1911, 0.9667], ["O", 0.732, 0.9794, 0.6381], ["Si", 0.6038, 0.9217, 0.6142], ["O", 0.1555, 0.3551, 0.9673], ["Nd", 0.6714, 0.9728, 0.7294], ["O", 0.6543, 0.8274, 0.9634], ["O", 0.997, 0.0062, 0.9652], ["Si", 0.1156, 0.5986, 0.8039], ["O", 0.9536, 0.5925, 0.8063], ["Si", 0.6786, 0.1717, 0.957], ["Si", 0.3984, 0.5949, 0.7424], ["Si", 0.8661, 0.4086, 0.8084], ["O", 0.2827, 0.8161, 0.9233], ["O", 0.8004, 0.3555, 0.8388], ["O", 0.314, 0.6446, 0.9683], ["O", 0.8284, 0.65, 0.9665], ["Si", 0.6331, 0.3696, 0.7731], ["O", 0.1428, 0.3131, 0.5951], ["Si", 0.0967, 0.4753, 0.7087], ["O", 0.1786, 0.0725, 0.77], ["O", 0.0246, 0.5262, 0.5947], ["O", 0.6801, 0.3159, 0.5977], ["O", 0.4854, 0.7376, 0.9175], ["Si", 0.694, 0.3485, 0.631], ["O", 0.9858, 0.9866, 0.8286], ["Si", 0.8359, 0.657, 0.9337], ["O", 0.8172, 0.8416, 0.7233], ["Si", 0.6297, 0.8206, 0.6538], ["O", 0.0613, 0.7475, 0.8577], ["O", 0.6181, 0.4477, 0.6345], ["O", 0.5024, 0.2241, 0.8409], ["O", 0.5205, 0.9918, 0.5969], ["O", 0.2813, 0.6901, 0.8789], ["O", 0.3885, 0.1073, 0.6847], ["Nd", 0.9707, 0.6467, 0.6675], ["O", 0.5088, 0.528, 0.5957], ["Nd", 0.0149, 0.1292, 0.7866], ["O", 0.7609, 0.972, 0.7863], ["O", 0.9402, 0.4053, 0.7253], ["Nd", 0.3236, 0.9851, 0.6305], ["O", 0.4378, 0.7698, 0.747], ["O", 0.4661, 0.2374, 0.7737], ["O", 0.482, 0.8485, 0.7989], ["Si", 0.3747, 0.8201, 0.7735], ["O", 0.1774, 0.8168, 0.5938], ["O", 0.0001, 0.7582, 0.9237], ["Si", 0.1677, 0.6651, 0.6074], ["O", 0.0232, 0.4164, 0.8024], ["O", 0.851, 0.433, 0.6438], ["Nd", 0.4629, 0.5, 0.8132], ["Si", 0.5639, 0.1555, 0.6812], ["O", 0.4869, 0.4722, 0.9652], ["O", 0.7941, 0.6498, 0.5974], ["Si", 0.0016, 0.1733, 0.6088], ["Si", 0.324, 0.0764, 0.7785], ["O", 0.7647, 0.6279, 0.6902], ["O", 0.9347, 0.0595, 0.6884], ["O", 0.1766, 0.2644, 0.825], ["O", 0.7521, 0.9626, 0.9137], ["O", 0.1154, 0.9933, 0.7128], ["Si", 0.6524, 0.8105, 0.9299], ["O", 0.7937, 0.5012, 0.92], ["O", 0.0087, 0.1436, 0.8729], ["O", 0.6618, 0.7031, 0.6391], ["O", 0.6351, 0.7964, 0.6861], ["O", 0.3869, 0.5276, 0.7722], ["Si", 0.2189, 0.7624, 0.8573], ["Si", 0.6555, 0.3546, 0.8522], ["O", 0.6834, 0.3049, 0.6959], ["O", 0.8207, 0.1691, 0.9679], ["O", 0.175, 0.7098, 0.6382], ["O", 0.1961, 0.5355, 0.9228], ["O", 0.2092, 0.6834, 0.7777], ["Si", 0.7634, 0.3296, 0.726], ["Si", 0.1011, 0.1305, 0.8468], ["O", 0.7396, 0.317, 0.7877], ["O", 0.2162, 0.667, 0.83], ["O", 0.6719, 0.2996, 0.8823], ["O", 0.1696, 0.8439, 0.9668]]}, "definitions": "The barrier for holes is the channel's valence edge less the insulator's, and that for electrons is the insulator's conduction edge less the channel's. By our own rule, the glass's valence edge passes over one filled level for every 20 anions, which in oxides usually puts it 0.2 to 0.7 eV under the highest, and with nitrogen can put it further. Its conduction edge passes over up to as many empty levels that are spread over fewer than ten atoms.", "run_times": ["r²SCAN and HSE06 on the channel's crystal in our DFT code (8 atoms): 8 s on 16 vCPUs (Intel Xeon).", "melt, quench and vibrations of the glass with PET-MAD, 6 runs (116 atoms): 2,160 to 2,812 s each on 4 vCPUs (AMD EPYC).", "r²SCAN relaxation of the glass in our DFT code, 6 runs (116 atoms): 204 to 504 s each on 16 vCPUs (AMD EPYC, Intel Xeon).", "levels of the glass in our DFT code, once with HSE06 and twice with dielectric-dependent PBE0, 6 runs (116 atoms): 212 to 333 s each on 16 vCPUs (AMD EPYC).", "melt and quench of the insulator on the channel with PET-MAD, 10 runs (296 atoms): 753 to 2,595 s each on 16 vCPUs (AMD EPYC, Intel Xeon).", "r²SCAN relaxation of the stack in our DFT code, 10 runs (392 atoms): 276 to 676 s each on 16 vCPUs (AMD EPYC, Intel Xeon)."]}